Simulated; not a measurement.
{"formula": "La2CuSbS5", "space_group": "Ima2", "property": "surface energy and band edges", "of": {"face": "(1 0 0)", "terminations": ["half a plane of S, with LaCu at 1.39 Å beneath it as cut", "half a plane of S, with LaSbS at 1.97 Å beneath it as cut"]}, "method": {"name": "r²SCAN on a slab, with HSE06 for the band edges that are marked so", "program": "dft", "known_error": "In our tests on ten faces, ionisation energies were on average 0.4 eV off in HSE06 and 0.8 in r²SCAN, and up to 1.1 and 1.7 too low (MgO), and seven faces' affinities 0.3 and 0.4 eV off on average, and up to 0.9 and 1.2; the surface energy is untested."}, "notes": ["The cut leaves half of one plane on each side, and a face that ends in a whole plane can have very different values.", "The cut breaks 17.1 La–S (2.90 to 3.33 Å) and 3.4 Cu–S (2.39 Å) bonds per nm², for the two new faces together.", "The slab's two sides differ, so its energy and stress are their means, and any pair of numbers is in the order of the terminations.", "The slab is bare and stoichiometric. A learned potential (PET-OMat) chose its cut and starting positions, from which r²SCAN relaxed it, with its middle held. A reconstruction may have been missed.", "The values leave out spin–orbit coupling.", "The remaining notes are on the crystal's structure and ground state.", "r²SCAN puts Cu's and Ag's filled d levels too high, so such a compound's gap is typically 0.6 to 1.1 eV too narrow, and can close."], "values": {"mean_surface_energy_J_per_m2": 0.7, "ionisation_energy_eV": [6.09, 5.65], "electron_affinity_eV": [4.33, 3.9], "ionisation_energy_hse06_eV": [6.64, 6.08], "electron_affinity_hse06_eV": [4.25, 3.68], "mean_tensile_surface_stress_averaged_over_directions_N_per_m": 0.0, "outer_atoms_move_out_from_slab_middle_A": [{"S": -0.05}, {"S": 0.01}]}, "structure": {"cell": {"a": 13.302, "b": 7.603, "c": 7.71}, "sites": [["La", "4a", 0, 0, 0], ["La", "4b", 0.25, 0.1372, 0.387], ["Cu", "4a", 0, 0, 0.5357], ["Sb", "4b", 0.25, 0.6766, 0.2217], ["S", "4b", 0.25, 0.5111, 0.4994], ["S", "8c", 0.1019, 0.6574, 0.8327], ["S", "8c", 0.1044, 0.1815, 0.6717]], "relaxed_in": "r²SCAN", "starting_structure": "a calculated one from the Materials Project", "slab": {"atoms": 54, "thickness_A": 20.0, "surface_cell": {"a": 7.6, "b": 7.71, "gamma": 90.0}}}, "ground_state": {"method": "r²SCAN", "program": "dft", "energy_above_hull_meV_per_atom": 2, "magnetic_order": "none"}, "notes_on_the_results": {"notes": ["Another cut of this face gives 0.71 J/m²."]}, "run_times": {"this_property": ["The learned potential PET-OMat, first guess at the structure, which DFT may not use (18 atoms): 8 s on 4 vCPUs (AMD EPYC).", "The learned potential PET-OMat, screening and relaxations of candidate slabs, 5 runs (at most 128 atoms): from 77 s (1 face) to 10 min (12 faces) on 16 vCPUs (AMD EPYC), summing to 20 min.", "r²SCAN single point, 24 runs: from 11 s (36 atoms, 9 k-points, cell with vacuum) to 11 min (108 atoms, 28 k-points, cell with vacuum) on 16 vCPUs (AMD EPYC), summing to 68 min.", "r²SCAN single point, 7 runs: from 22 s (18 atoms, 36 k-points) to 44 s (18 atoms, 42 k-points) on 4 vCPUs (AMD EPYC), summing to 3.6 min.", "r²SCAN relaxation in a fixed cell, 7 runs (cell with vacuum): from 45 s (36 atoms, 9 k-points, 6 steps) to 5.4 min (90 atoms, 6 k-points, 9 steps) on 16 vCPUs (AMD EPYC), summing to 14 min.", "r²SCAN single point with band energies, 3 runs (cell with vacuum): from 77 s (54 atoms, 9 k-points, bands at 16 k-points) to 4.2 min (90 atoms, 6 k-points, bands at 14 k-points) on 16 vCPUs (AMD EPYC), summing to 6.8 min.", "r²SCAN single point with band energies, 2 runs (18 atoms, bands at 1 k-point): 11 s (16 k-points) and 17 s (3×3×3 k-mesh) on 4 vCPUs (AMD EPYC).", "HSE06 single point with band energies (18 atoms, 3×3×3 k-mesh, bands at 4 k-points): 48 s on 16 vCPUs (AMD EPYC).", "HSE06 single point, 2 runs (36 atoms, 4 k-points, cell with vacuum): 16 to 20 min each on 16 vCPUs (AMD EPYC).", "Together these used 39 vCPU-hours.", "These runs were for 9 cuts of its faces together."]}}